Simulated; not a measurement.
{"formula": "CrFe7", "space_group": "I4/mmm", "property": "plasma frequency and Fermi velocity", "method": {"name": "r²SCAN", "program": "The DFT code and BoltzTraP2 26.3.1", "known_error": "In our tests on 28 metals, its plasma frequencies missed the measured ones by 13% in the median and were mostly too high, most of all in the magnets Fe and FeSn, at 1.7 and 2.6 times the measured."}, "notes": ["BoltzTraP2 interpolated the bands from 1237 irreducible k-points. The sums over the Fermi surface are at 300 K, without spin–orbit coupling. The plasma frequency is Drude's, unscreened. All electrons are taken to have one mean free path λ, which isn't calculated. Correlations that make electrons heavier are left out.", "These are the figures of the magnetic order that is given, and can change much with that order.", "The remaining notes are on the crystal's structure and ground state.", "r²SCAN puts the magnetic metals Cr, Fe and Co too low in energy beside many of their compounds, so one that has been made can seem unstable, most of all where that element is among its competing phases.", "r²SCAN can give a metal moments that are too large, or that the real one lacks, and can choose the wrong order."], "values": {"plasma_frequency_eV": 4.15, "rms_fermi_velocity_1e5_m_per_s": 3.94, "resistivity_times_mean_free_path_1e-16_ohm_m2": 12.6, "lowest_plasma_frequency_eV": 3.37, "highest_plasma_frequency_eV": 4.48, "resistivity_times_mean_free_path_along_best_axis_1e-16_ohm_m2": 11.0, "resistivity_times_mean_free_path_along_worst_axis_1e-16_ohm_m2": 18.1, "spin_polarisation_of_current_percent": 7}, "structure": {"cell": {"a": 4.043, "c": 11.505}, "sites": [["Cr", "2a", 0, 0, 0], ["Fe", "2b", 0, 0, 0.5], ["Fe", "4e", 0, 0, 0.251], ["Fe", "8g", 0, 0.5, 0.1267]], "relaxed_in": "r²SCAN", "starting_structure": "a calculated one from the Alexandria database"}, "ground_state": {"method": "r²SCAN", "program": "dft", "energy_above_hull_meV_per_atom": 31, "magnetic_order": "ferrimagnetic"}, "notes_on_the_results": {"notes": ["The plasma frequency is 4.48 eV in the ab plane and 3.37 along c, with a root mean square of 4.15.", "The resistivity times λ is 11.0 × 10⁻¹⁶ Ω m² in the ab plane and 18.1 along c, with a harmonic mean of 12.6.", "The mean plasma frequency is 3.03 eV for the majority spin and 2.83 eV for the minority spin, which add in squares. In these sums the two spins have 0.23 and 0.26 states per eV and atom, with root-mean-square velocities of 4.20 and 3.69 × 10⁵ m/s. With one relaxation time, the current's spin polarisation is 7%, in favour of the majority spin."]}, "run_times": {"this_property": ["r²SCAN single point with band energies, 10 runs (8 atoms, 864 k-points, spin-polarised): from 12 s (bands at 87 k-points) to 26 s (bands at 413 k-points) on 16 vCPUs (AMD EPYC), summing to 3.2 min.", "BoltzTraP2, band interpolation and Boltzmann transport, 4 runs (8 atoms, 16 bands): from 9 s (87 irreducible k-points) to 19 s (1,237 irreducible k-points) on 4 vCPUs (AMD EPYC), summing to 49 s.", "Together these used 55 vCPU-minutes."]}}